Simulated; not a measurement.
{"formula": "Ti13Fe2", "space_group": "P-1", "property": "magnetic ground state among collinear orders", "method": {"name": "r²SCAN", "program": "dft", "known_error": "On metals of V to Ni other than oxides and halides in our tests, it told rightly whether a magnet has a net moment or is an antiferromagnet in 82 of 96, made strong magnets' net moments 14% too large on average, and gave moments to 13 of 22 that have no magnetic order. Its competing phases and elements may have used any of our builds. Put on one zero, their energies agreed within 0.13 meV per atom in nine of ten, but about one magnetic run in fifty ended in another state."}, "notes": ["The moments are spins alone, and a site's is that within a sphere whose radius is about 0.4 of its atom's shortest bond.", "A label such as Ti1 counts that element's sites, in the structure's order.", "r²SCAN puts the magnetic metals Cr, Fe and Co too low in energy beside many of their compounds, so one that has been made can seem unstable, most of all where that element is among its competing phases.", "Plain r²SCAN's moments in the antiferromagnetic metals that we tested were about right where the measured ones are large, but 1 to 2 μB too high where those are about 2 μB or less. Plain r²SCAN also gives moments, small or large, to many metals that have no magnetic order."], "caution": "Some of these results are doubtful; see the notes after them.", "values": {"magnetic_order": "antiferromagnetic", "kind_of_order_is_decided_in_this_method": true, "net_moment_μB_per_formula_unit": 0.0, "site_moments_μB": {"Ti1": [0.29, -0.29], "Ti2": [0.05, -0.05], "Ti3": [0.17, -0.17], "Ti4": [0.26, -0.26], "Ti5": [0.1, -0.1], "Ti6": [0.24, -0.24], "Ti7": [0.15, -0.15], "Fe": [0.86, -0.86]}, "list_of_orders": [{"order": "spins opposed in all of the Fe–Ti1 pairs at 2.37 Å, all of the Fe–Ti6 pairs at 2.49 Å, all of the Fe–Fe pairs at 4.11 Å and all at 5.28 Å (0.2 μB on only 3/5 of the Ti)", "energy_meV_per_magnetic_atom": -5.1}, {"order": "spins opposed in all of the Fe–Ti7 pairs at 2.32 Å, all of the Fe–Ti1 pairs at 2.37 Å, none of the Fe–Ti6 pairs at 2.49 Å, none of the Fe–Fe pairs at 4.11 Å and all at 5.28 Å (0.6 μB on Fe)", "energy_meV_per_magnetic_atom": -3.4}, {"order": "spins opposed in all of the Fe–Ti1 pairs at 2.37 Å, all of the Fe–Fe pairs at 4.11 Å and all at 5.28 Å (0.2 μB on only 1/5 of the Ti and 0.6 μB on Fe)", "energy_meV_per_magnetic_atom": -1.7}, {"order": "spins opposed in all of the Fe–Ti1 pairs at 2.37 Å, none of the Fe–Fe pairs at 4.11 Å and none at 5.28 Å (0.2 μB on only 1/5 of the Ti and 0.5 μB on Fe)", "energy_meV_per_magnetic_atom": 0}]}, "structure": {"cell": {"a": 5.42, "b": 6.897, "c": 7.548, "alpha": 117.15, "beta": 91.96, "gamma": 100.21}, "sites": [["Ti", "1a", 0, 0, 0], ["Ti", "2i", 0.0396, 0.439, 0.6671], ["Ti", "2i", 0.2033, 0.022, 0.6416], ["Ti", "2i", 0.2459, 0.4029, 0.004], ["Ti", "2i", 0.2557, 0.8614, 0.2265], ["Ti", "2i", 0.4317, 0.796, 0.8484], ["Ti", "2i", 0.4685, 0.6517, 0.4234], ["Fe", "2i", 0.1906, 0.2496, 0.3339]], "relaxed_in": "r²SCAN", "starting_structure": "a calculated one from the Alexandria database"}, "ground_state": {"method": "r²SCAN", "program": "dft", "energy_above_hull_meV_per_atom": 113}, "notes_on_the_results": {"notes": ["By their coarse meshes of k-points, the list's energies can be several meV off.", "Spins are opposed in all of the Fe–Fe pairs at 4.11 Å and in all at 4.18 Å. The spins form (001) layers 2.2 to 4.4 Å apart, two up and two down. DFT often gives a metal weak moments that the real one lacks, so this one's may not be real.", "This is the lowest state found from 21 collinear starts. The list's distances and energies, per Fe, are from rougher runs with fewer k-points, on the structure relaxed from parallel spins. The order that ends lowest has all of Fe–Ti7 at 2.32 Å, all of Fe–Ti1 at 2.37 Å, all of Fe–Ti6 at 2.49 Å, all of Fe–Fe at 4.11 Å and all at 5.28 Å opposed. With the two compared states relaxed and with the full k-points, this state lies 7.1 meV per Fe below the state that parallel spins led to. Some spins of a parallel start turned over by themselves, so there is no relaxed parallel state to compare with. The list leaves out further states, from −1.3 up."]}}